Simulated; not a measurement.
{"formula": "C4H8Br2CdN8", "space_group": "P2_1/c", "property": "orbital make-up of the electronic states", "method": {"name": "r²SCAN+rVV10, with Löwdin's projections of the states", "program": "our DFT code", "known_error": "In our tests on 61 crystals, our DFT code and VASP agreed within 0.05 eV on a centre and 1 point on a share nine times in ten, but another choice of orbitals often changes a share by 10 to 60% of itself, and typically moves a centre by 0.1 eV, or by 0.3 for an early metal's d and 0.7 for a metal's p."}, "notes": ["Our DFT code projects the states on free atoms' orbitals, made orthogonal by Löwdin's method, and our own script averages over energy, so counts and shares are approximate.", "A shell's centre is the mean energy of the middle 80% of its filled states, over all its element's atoms, and its marks are the means around their 10% and 90% points. Its count includes its share of the bonds, so a formally empty shell has one too.", "In our tests against measurement (in arXiv:1505.05245 and arXiv:2007.11150), r²SCAN put the d states of Zn and Cd 1.6 to 3.2 eV too high.", "Energies are from the valence-band top, and states are counted down to −12 eV, or −17 for Cd 4d. A shell may have gaps between its marks, so its centre is a mean and needn't be a level. Weight in a distant band can pull a mark far out, and the centre too.", "The shares of the highest filled and the lowest empty state are means over any states that are degenerate with them. Those within 0.3 eV can differ, since a flatter band nearby can outweigh that state.", "These states are calculated without spin–orbit coupling, which would split Br 4p.", "The remaining notes are on the crystal's structure and ground state.", "The gap in r²SCAN+rVV10 is typically 20 to 30% too narrow, by our tests."], "caution": "Some of these results are doubtful; see the notes after them.", "values": {"filled_shells": {"Cd 4d": {"electrons_per_atom": 10.0, "centre_eV": -6.85, "lower_mark_eV": -7.4, "upper_mark_eV": -6.0}, "C 2p": {"electrons_per_atom": 2.0, "centre_eV": -5.66, "lower_mark_eV": -10.0, "upper_mark_eV": -3.2}, "N 2p": {"electrons_per_atom": 4.0, "centre_eV": -4.54, "lower_mark_eV": -9.8, "upper_mark_eV": -0.6}, "H 1s": {"electrons_per_atom": 0.5, "centre_eV": -7.73, "lower_mark_eV": -10.6, "upper_mark_eV": -6.0}, "Br 4p": {"electrons_per_atom": 5.7, "centre_eV": -1.15, "lower_mark_eV": -2.6, "upper_mark_eV": -0.4}}, "shares_within_0.3_eV_of_the_valence_band_top_percent": {"N 2p": 55, "Br 4p": 40, "Cd 4d": 2, "C 2p": 1, "the rest": 1}, "shares_within_0.3_eV_of_the_conduction_band_bottom_percent": {"C 2p": 22, "N 2p": 14, "Br 4p": 10, "H 1s": 4, "the rest": 51}, "shares_of_the_highest_filled_state_percent": {"Br 4p": 95, "Cd 4d": 4, "N 2p": 1}, "shares_of_the_lowest_empty_state_percent": {"C 2p": 15, "N 2p": 10, "Br 4p": 9, "H 1s": 7, "the rest": 59}}, "structure": {"cell": {"a": 3.895, "b": 8.33, "c": 17.27, "beta": 101.29}, "sites": [["Cd", "2a", 0, 0, 0], ["C", "4e", -0.0059, 0.0131, 0.8103], ["C", "4e", 0.2049, 0.011, 0.6943], ["N", "4e", 0.0525, 0.5602, 0.2489], ["N", "4e", 0.0866, 0.5646, 0.6324], ["N", "4e", 0.2523, 0.5784, 0.1337], ["N", "4e", 0.3114, 0.1631, 0.7001], ["H", "4e", 0.1905, 0.697, 0.1318], ["H", "4e", 0.2178, 0.2379, 0.7376], ["H", "4e", 0.3591, 0.5318, 0.0899], ["H", "4e", 0.3971, 0.2142, 0.6539], ["Br", "4e", 0.4768, 0.7339, 0.4746]], "relaxed_in": "r²SCAN+rVV10", "starting_structure": "a calculated one from the Materials Project"}, "ground_state": {"method": "r²SCAN+rVV10", "program": "our DFT code", "energy_above_hull_meV_per_atom": 95, "magnetic_order": "none"}, "notes_on_the_results": {"notes": ["What a shell has below the lowest energy that is counted, as in the 2s bands of N, O and F, is left out, so its count can be short. That limit may run through a band here, so the marks and centres of C 2p and H 1s may depend on it.", "The rest of the states lies in shells that aren't named, such as most elements' outer s, or in no orbital, as between the atoms. At the conduction-band bottom it is so large that the named shells are a poor description. Most metals' empty p shells aren't projected on, so their neighbours' counts and shares take in part of that weight."]}, "run_times": {"this_property": ["Our DFT code, r²SCAN+rVV10 single point with density of states (46 atoms, 63 k-points, 392-point k-mesh for the density of states): 86 s on 16 vCPUs (AMD EPYC)."]}}